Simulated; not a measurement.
{"step": "Rh(cod)(Cp)* + O* → Rh(cod)* + cyclo[CH(O)CHCHCHCH]*", "covered_by": "O*, 14 in the cell, or 7.9 a nm²", "abbreviations": {"cod": "1,5-cyclooctadiene, C8H12", "Cp": "cyclopentadienyl, C5H5"}, "face": "Rh(211)", "about": "Part of a network of reactions for the thermal atomic layer deposition of Rh on itself. The slab was cut from the crystal at rev-vdW-DF2's lattice (a = 3.811 Å), and is 8.4 Å thick, with its lowest 50% of atoms held. It has (111) terraces three atoms wide, between (100) steps. In rev-vdW-DF2's tests of this slab with Cl, CO and an adatom, a finer k-mesh than the energies' moved an energy of adsorption by up to 0.02 eV (1.3%), a wider cell (where the site was the same) by 0.006 eV (0.4%), and more held layers by 0.03 eV (1.7%), where the percentages are of those energies' mean size. The clean slab has no moment in rev-vdW-DF2, but r²SCAN+rVV10 has a magnetic state that is 2 meV an atom lower, which isn't used.", "method": "Plane-wave PAW DFT in our DFT code. rev-vdW-DF2 made the structures and vibrations, from starts that learned potentials proposed, and r²SCAN+rVV10, optB88-vdW and RPBE are single points on those structures. optB88-vdW is close kin to rev-vdW-DF2, so their agreement shows little. RPBE has no dispersion, so it binds large fragments too weakly, to the slab and to each other. A star marks what is adsorbed. Energies are electronic, with no zero-point energy unless they say so. PET-MAD ran with D3 dispersion. The slab is Rh120, with its lowest 60 atoms held, in a cell of 1.78 nm² by 30 Å, with a dipole correction. Its k-mesh is 2×2 shifted for structures and 2×2 shifted for energies, which are extrapolated from a Gaussian smearing of 0.2 eV. Each energy had a search for lower electronic states. rev-vdW-DF2's also tested for a magnet, and the other methods have spin only where it found one. In a bond or a structure the slab's atoms are marked (s) and the layer's (l), and z is from the slab's highest atom under the layer alone. Atoms count as bonded within 1.22 times the sum of their covalent radii plus 0.1 Å, and hollows of different stacking aren't told apart. Wavenumbers are with the slab held still, so by the reduced mass the stretch of a bond to one of its atoms is too low, by up to about half where that atom is much the lighter. The layer is held still too, so the stretch of a heavy atom's bond to one of its light atoms can be several times too low. The layer's copies are spectators, and whatever the equation names is added to them. Every structure has that same count, which stay whole on the slab but are arranged anew, and its energy is taken against the layer alone, as its own search arranged it, which needn't be the lowest way. What is added can squeeze the spectators into the rest of a small cell, which can cost more than on a wide face at this coverage. Only a metal atom that is added, bare or in a complex, may bond to spectators, and not if one of its ligands is their like. Any other bond to one counts as another species, and so as another step. Whether such a layer would form, or last at a process's temperature, isn't tested here. Each reactant and product is at its lowest found, in a cell of its own with the whole layer. But Rh(cod)(Cp)* was sought by landing the free molecule, so a lower form may lie behind a barrier. A path may pass through such a form, and the values still count from the given one.", "the_layer_alone_in_rev-vdW-DF2": {"copies_by_their_bonds": {"O to 3 Rh": 13, "O to 2 Rh": 1}}, "search": "The learned potential PET-MAD began 64 scans, and refined the lowest. DFT tried 2 of its lowest paths, and a lower one may exist. Moves between sites, of the spectators too, are taken to be faster than the step.", "known_errors": ["Against 15 barriers of small molecules on Ru, Rh, Ir and NiAl, derived from measurements (three are those of functionals that match molecular beams, one of them RPBE), the mean absolute error was 0.41 eV (46% of the mean size) in rev-vdW-DF2, 0.50 (55%) in r²SCAN+rVV10, 0.35 (39%) in optB88-vdW and 0.16 (18%) in RPBE. On average rev-vdW-DF2 put the 7 from the gas 0.56 eV (77%) too low, the 5 splittings on the surface 0.29 eV (31%) too low and the 3 recombinations 0.28 eV (22%) too high. In rev-vdW-DF2, 29 differences between them of over 0.2 eV (0.87 on average) were 58% off, and 86% had the right sign. So rev-vdW-DF2 missed our pass mark (0.2 eV and 25%, with differences under 50% off and 85% right in sign). RPBE met it. Trends between faces are barely tested. No measured case had a halogen, a precursor or a large ligand, or was on Mo or a silicide.", "In all 26 whole reactions that were checked against tabulated enthalpies (of metal halides, carbonyls and RuO₄), all four methods put the way from the gaseous precursor to the film too far uphill, by a mean 1.6 to 1.9 eV a molecule (47% to 57% of the mean size). Their spread doesn't show this error, and how it's shared among the steps is unknown.", "That check is of clean faces. Among spectators only two values were checked, water's binding among O on Ru and CO's barrier to burning among O on Rh (with 0.44 of a layer, against the measured 0.5), and the mean absolute error was 0.18 eV (20% of the mean size) in rev-vdW-DF2, 0.33 (37%) in r²SCAN+rVV10, 0.18 (21%) in optB88-vdW and 0.27 (30%) in RPBE. These are too few for a pass.", "A lower arrangement may exist. A fragment that is no step's reactant has seldom had such a start.", "Of 161 random states and tops on covered faces, a search twice as long from another seed found one lower by over 0.1 eV for 29 (18%), by 1.12 eV at most, and only a higher one for 25. It found one for 1 of the 2 that had none.", "In 14 random cases with no spin in the narrower cells, VASP's r²SCAN+rVV10 gave the saddles' heights over their two ends within 0.008 eV of this program's on average (1.0% of their mean size), and 0.04 eV at worst."], "outcome": "The top is a saddle that was converged on DFT's forces, with a negative curvature along its mode. DFT relaxations from its two sides gave the structures before and after it. Those could stop at 0.05 eV/Å, so either may be a shelf and no true minimum. It's the highest point of a path of several stages, not all of which DFT followed.", "top_above_the_reactants_eV": {"covered": {"rev-vdW-DF2": 1.69, "optB88-vdW": 1.54}}, "rates": {"about": "By transition-state theory, at kT/h over the highest in free energy of the top and the two sides, with no tunnelling, diffusion or count of equivalent paths. Where two fragments meet, a constant is per site, and is to be multiplied by both coverages. The adsorbate's atoms vibrate harmonically on a rigid slab, with imaginary modes and those under 50 cm⁻¹ raised to that, which understates the entropy of what is loosely bound. They leave out the layer's own vibrations and the entropy of its arrangements. The products apart have no energy here, so no rise to them is counted.", "°C": [200, 300, 400], "forward": {"rev-vdW-DF2_zero_point_change_to_the_top_eV": 0.0, "rev-vdW-DF2_prefactor_over_the_top_at_300_°C_per_s": "7.7e+13", "log10_rate_constant_per_s": {"rev-vdW-DF2": [-4.1, -0.9, 1.3], "r²SCAN+rVV10": [-7.5, -3.7, -1.1], "optB88-vdW": [-2.5, 0.4, 2.5], "RPBE": [3.3, 5.2, 6.5], "range": [10.8, 8.9, 7.6], "range_without_RPBE": [5.0, 4.1, 3.6]}}}, "in_rev-vdW-DF2": {"apart": {"Rh(cod)(Cp)*": "Rh to 5 Rh; C to 1 Rh (×5)", "O*": "O to 3 Rh"}, "along_the_path": {"before": {"eV_against_the_top_on_the_structures_mesh": -0.17, "parting_Rh1–C28_Å": 2.23, "forming_C24–O32_Å": 2.75, "bonded": "Rh to 2 Rh; C to 1 Rh (×2); O to 2 Rh"}, "top": {"eV_against_the_top_on_the_structures_mesh": 0.0, "parting_Rh1–C28_Å": 2.21, "forming_C24–O32_Å": 2.05, "bonded": "Rh to 2 Rh; C to 1 Rh (×2); O to 2 Rh"}, "after": {"eV_against_the_top_on_the_structures_mesh": -0.59, "parting_Rh1–C28_Å": 2.2, "forming_C24–O32_Å": 1.45, "bonded": "Rh to 2 Rh; C to 1 Rh (×2); O to 2 Rh"}}, "at_the_top": {"bonds_to_the_slab_Å": {"Rh1–Rh(s)": [2.6, 2.72], "C22–Rh(s)": [2.14], "C30–Rh(s)": [2.17], "O32–Rh(s)": [1.95, 1.96]}, "own_bonds_Å": {"Rh1–C2": 2.16, "Rh1–C4": 2.2, "C2–C4": 1.42, "C4–C6": 1.51, "C6–C9": 1.54, "Rh1–C12": 2.2, "C9–C12": 1.52, "Rh1–C14": 2.19, "C12–C14": 1.41, "C14–C16": 1.51, "C2–C19": 1.52, "C16–C19": 1.54, "C22–C24": 1.46, "Rh1–C26": 2.28, "C24–C26": 1.43, "Rh1–C28": 2.21, "C26–C28": 1.44, "C22–C30": 1.49, "C28–C30": 1.46}, "bader_charge_e": -0.13, "bader_charges_e": {"Rh1": 0.38, "C2": -0.07, "C4": -0.1, "C6": 0.04, "C9": 0.04, "C12": -0.07, "C14": -0.07, "C16": 0.05, "C19": 0.05, "C22": -0.14, "C24": 0.08, "C26": -0.08, "C28": -0.1, "C30": -0.11, "O32": -0.72}, "work_function_eV": {"the_layer_alone": 5.82, "with_it": 4.7}, "wavenumbers_cm-1": "321i 39 53 69 82 90 123 139 160 180 197 207 241 245 266 295 309 319 345 359 393 411 465 475 486 547 557 568 670 685 728 748 752 760 768 783 806 808 823 844 855 859 874 923 947 947 958 971 976 983 1007 1015 1034 1048 1062 1084 1149 1160 1169 1197 1204 1220 1228 1233 1279 1283 1285 1315 1323 1329 1349 1358 1362 1404 1423 1439 1444 1459 1472 2898 2901 2904 2911 2936 2947 2960 2987 2994 3011 3022 3025 3039 3043 3081 3116 3128", "to_the_nearest_spectators_Å": ["H23–O(l) 1.81", "H8–O(l) 2.05", "H5–O(l) 2.25"], "structure_Å": "Rh1 0.00 0.00 2.08; C2 1.74 0.93 2.96; H3 1.64 1.99 2.68; C4 2.20 0.04 1.97; H5 2.54 0.50 1.03; C6 2.82 -1.30 2.27; H7 3.84 -1.16 2.68; H8 2.97 -1.83 1.32; C9 1.97 -2.20 3.19; H10 2.10 -3.25 2.89; H11 2.32 -2.12 4.24; C12 0.49 -1.86 3.16; H13 -0.18 -2.61 2.73; C14 -0.07 -0.94 4.06; H15 -1.12 -1.08 4.32; C16 0.71 -0.11 5.05; H17 0.02 0.63 5.49; H18 1.04 -0.75 5.89; C19 1.91 0.63 4.44; H20 2.83 0.04 4.57; H21 2.08 1.58 4.98; C22 -2.92 1.83 1.04; H23 -3.91 2.31 0.99; C24 -2.12 2.25 2.18; H25 -2.18 3.25 2.61; C26 -1.80 1.09 2.96; H27 -1.56 1.15 4.02; C28 -2.20 -0.09 2.24; H29 -2.42 -1.06 2.68; C30 -2.90 0.34 1.03; H31 -3.85 -0.18 0.81; O32 -0.37 2.83 1.29; Rh(s) -0.10 1.55 -0.15; Rh(s) 0.54 -1.00 -0.25; Rh(s) -2.49 2.45 -0.96; Rh(s) -1.99 -0.15 -0.88; Rh(s) -0.67 4.11 -0.17; O(l) -5.46 2.39 0.05; O(l) 4.10 -2.85 -0.06; O(l) 2.98 2.43 -0.03"}}, "notes": ["Some of the clean face's values are from a cell of another width.", "The clean face's top is no saddle."], "doubts": ["Some of these results are doubtful; see the notes after them."], "notes_on_the_results": {"doubts": ["Rh(cod)(Cp)*, with the layer, moves an atom of the slab by about 0.81 Å, so it doesn't simply lie on the face as that was cut.", "Rh(cod)(Cp)* has a ring that lies on the surface, and holds its Rh by only one carbon, so it's well on the way to splitting.", "Rh(cod)(Cp)* on the clean face has a ring that lies on the slab, and holds its Rh by only one carbon, so it's well on the way to splitting.", "Past the top the new bond has formed, but the products are still joined. DFT didn't follow the rest of the way, so the barrier may be too low."]}, "run_times": ["a search for a fragment's layers with the learned potential PET-MAD (160 atoms): 5,590 s on 16 vCPUs (Intel Xeon).", "anneals by molecular dynamics, and relaxations with a learned potential, and not DFT (134 atoms): 45 s on one shared H100.", "relaxations with a learned potential, and not DFT (134 atoms): 1 s on one shared H100.", "rev-vdW-DF2 relaxation of a slab in our DFT code, 4 runs (134 atoms): 206 to 1,100 s each on 16 vCPUs (AMD EPYC, Intel Xeon).", "rev-vdW-DF2 single point on a slab in our DFT code, with a search for lower electronic states, 4 runs (134 to 166 atoms): 123 to 1,097 s each on 16 vCPUs (AMD EPYC, Intel Xeon).", "a search for a fragment's poses with the learned potential PET-MAD (151 atoms): 1,930 s on 16 vCPUs (Intel Xeon).", "a search for a step's saddles with the learned potential PET-MAD, 2 runs (152 to 166 atoms): 8,163 to 9,301 s each on 16 vCPUs (AMD EPYC, Intel Xeon).", "a search for a fragment's poses among spectators with the learned potential PET-MAD (165 atoms): 2,946 s on 16 vCPUs (AMD EPYC).", "rev-vdW-DF2 search for a saddle and its ends in our DFT code, with the learned potential PET-MAD choosing the steps (166 atoms): 2,425 s on 16 vCPUs (AMD EPYC).", "r²SCAN+rVV10 single point on a slab in our DFT code, with a search for lower electronic states, 2 runs (134 to 166 atoms): 518 to 679 s each on 16 vCPUs (Intel Xeon).", "optB88-vdW single point on a slab in our DFT code, with a search for lower electronic states, 2 runs (134 to 166 atoms): 192 to 311 s each on 16 vCPUs (Intel Xeon).", "RPBE single point on a slab in our DFT code, with a search for lower electronic states, 2 runs (134 to 166 atoms): 86 to 145 s each on 16 vCPUs (AMD EPYC, Intel Xeon).", "rev-vdW-DF2 force constants of an adsorbate by finite differences in our DFT code, 6 runs (166 atoms): 1,844 to 4,558 s each on 16 vCPUs (AMD EPYC, Intel Xeon)."]}